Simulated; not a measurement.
{"formula": "Hf6WZn5", "space_group": "Cmmm", "property": "Bader charges", "method": {"name": "r²SCAN, with Bader's analysis of the density", "program": "our DFT code", "known_error": "In our tests on over 100 crystals, our DFT code's and VASP's mean charges of an element differed by 0.01 e in the median, and by about 0.3 e at most, in perchlorates, where our DFT code's match a calculation with all the electrons."}, "notes": ["Sites are numbered by element in the order of the structure's list, and are given only where an element's atoms differ by 0.05 e or more.", "A Bader charge is not an oxidation state: in a salt it's usually smaller, and in an alloy it also counts how the atoms share the space.", "Our own script averages the atoms' charges, and gives any maximum of the density on a bond between two like atoms of a non-metal or metalloid to those atoms.", "Electrons between the atoms, as in an electride, count as an atom's unless the density has a maximum there.", "The values leave out spin–orbit coupling."], "values": {"mean_charges_e": {"Hf": 1.18, "W": -1.78, "Zn": -1.06}, "charges_of_unlike_sites_e": {"Hf1": 1.22, "Hf2": 1.16, "Zn1": -0.99, "Zn2": -0.99, "Zn3": -1.17}, "mean_basin_volumes_Å3": {"Hf": 15.9, "W": 24.9, "Zn": 18.8}}, "structure": {"cell": {"a": 4.674, "b": 13.992, "c": 6.567}, "sites": [["Hf", "4k", 0, 0, 0.2499], ["Hf", "8n", 0, 0.3343, 0.2476], ["W", "2b", 0.5, 0, 0], ["Zn", "2c", 0.5, 0, 0.5], ["Zn", "4i", 0, 0.1625, 0], ["Zn", "4j", 0, 0.1688, 0.5]], "relaxed_in": "r²SCAN", "starting_structure": "a calculated one from the Alexandria database"}, "ground_state": {"method": "r²SCAN", "program": "our DFT code", "energy_above_hull_meV_per_atom": 16, "magnetic_order": "none"}, "run_times": {"this_property": ["Our DFT code, r²SCAN single point with Bader charges (12 atoms, 432 k-points): 40 s on 16 vCPUs (Intel Xeon)."]}}